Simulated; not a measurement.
{"material": "amorphous SiO₂/largely crystalline HfO₂ with an oxide layer of 75% Ti and 25% Tc", "family": "dipole layers between amorphous silica and largely crystalline hafnia", "design": {"dopant": "Tc", "codopant": "Ti", "share": 75}, "added_cations_1e14_per_cm2": {"Tc": 1.81, "Ti": 5.44}, "method": "Learned potentials made this structure. NEP89 quenched the two films, and PET-MAD relaxed them, and then, with every mass set to 25 u, melted the middle of the stack at 5000 K, held it at 3200 K for 4.5 ps, cooled it to 1400 K in 9 ps and then to 100 K, and relaxed it. r²SCAN at 500 eV (PAW, Γ point, dipole correction) then relaxed it for up to 12 steps, towards 0.12 eV/Å. Atoms tagged 0 stayed where the potentials put them, and those tagged 2 moved as one body. The undoped stacks' and crystalline oxides' values were calculated beforehand in the DFT code, with the same PAW files. A threshold shift is the vacuum step of a blank, which is the same stack with a layer of HfO₂, less this stack's. In trials with Tc alone, no chain of bonds joined the silica to the hafnia in 8 of 11 cells. The shift of such a cell is that of two separate faces with the oxide between them, and not of a bonded gate stack.", "check_against_measurements": "This method missed its check: for six elements, differences between mean shifts were 0.32 V off, where 0.25 was allowed and predicting no change gives 0.44. That supports a large change's direction, and not its size. The other quantities are unchecked. No measured shift was compared for Tc. Measured with Ti alone, in other stacks: about +0.25 V for 1 nm of its oxide (Maeng et al., Applied Physics Letters 96, 082905, 2010).", "limits": "There is no silicon channel, gate metal or fixed charge, and the layer was put at the interface by hand. The potentials have no explicit long-range electrostatics. PET-MAD's energies favour large dipoles more than r²SCAN's do, so it probably exaggerates differences between layers. The slab's free faces can set its gap. The melt's height is fixed by an assumed volume for each oxide, which the added thickness mostly repeats.", "note": "This is one small glass. Its step scatters from glass to glass by 0.6 to 1.2 V, depending on the layer, so only the mean of many is a prediction. A state's shares are as the DFT code divides it among the atoms, and another division would give other shares.", "zero_of_the_shifts": "The blank only adds HfO₂ to HfO₂, which should shift nothing, yet its vacuum step lies 0.26 ± 0.05 V from that of the stack with no layer, for an unknown cause. So the zero of these shifts is unsure by about that much, and those from the blank were mostly more negative than the measured ones.", "threshold_shift_of_all_cells_V": {"mean": -0.349, "standard_error": 0.079, "cells": 114, "mean_from_the_stack_with_no_layer": -0.101}, "r2SCAN": {"vacuum_step_hafnia_less_silica_eV": -1.612, "slab_gap_eV": 1.952, "highest_filled_state_shares": {"Si": 0.0, "O": 0.94, "Hf": 0.04, "Ti": 0.02, "Tc": 0.0}, "lowest_empty_state_shares": {"Si": 0.0, "O": 0.48, "Hf": 0.02, "Ti": 0.02, "Tc": 0.47}, "threshold_shift_V": 0.072, "largest_force_left_eV_per_angstrom": 0.087, "dopants": {"Tc": {"effective_coordination_number": 3.93, "oxygen_bond_angstrom": 1.717, "share_of_its_oxygens_on_Si": 0.0, "share_of_its_oxygens_on_Hf": 0.5}, "Ti": {"effective_coordination_number": 4.12, "oxygen_bond_angstrom": 1.854, "share_of_its_oxygens_on_Si": 0.19, "share_of_its_oxygens_on_Hf": 0.62}}, "Si_O_Si_bridges": 44, "oxygens_on_one_Si": 8, "O_O_bonds": 0}, "structure_from_the_learned_potentials": {"cell_angstrom": [10.5, 10.5, 30.0], "elements": "Si O Si O O O O Si Si Si O Si Si O O O O O Si O O O Si Si O O Si O O Si Si O Si O O O O O Si O O Si O O O O O Si Si O O O O Si Si O O O O O O Si Si O O O O Si O Si O O O Hf Hf O Hf Hf O Hf Hf O O O O O O O O O Hf Hf Hf O O O O O O O Hf Hf Hf Hf O O O O Hf O O O Hf O O Hf O O O O O Hf O O O O O Hf O O O O Hf O Hf Hf Hf Hf O O O O O Hf O O O O O O Ti O O O O O Ti O O O O O Ti Ti O Ti Ti O Tc Tc O", "tags": "111110010000110110011101010101100001001110000101001011000001110010111011222111211211211111222111121211121212111112122212112122121112111112111221111111111111111111111111111", "positions_angstrom": [[6.428, 6.856, 9.659], [8.169, 3.982, 12.303], [1.885, 4.408, 10.597], [5.84, 10.376, 11.803], [7.318, 0.344, 9.866], [4.228, 0.771, 5.982], [3.615, 0.023, 8.336], [10.153, 6.216, 10.088], [8.544, 1.323, 6.098], [1.654, 8.799, 6.602], [7.317, 7.693, 6.079], [6.32, 3.353, 6.134], [1.674, 2.883, 13.223], [7.235, 3.254, 9.978], [10.498, 6.438, 8.523], [6.717, 5.773, 10.848], [9.699, 7.544, 10.891], [3.289, 8.769, 6.433], [4.272, 9.977, 6.952], [6.766, 8.32, 10.222], [6.106, 7.058, 15.934], [6.463, 9.637, 14.934], [1.027, 1.058, 5.813], [5.86, 2.964, 9.183], [3.034, 5.487, 7.999], [5.034, 1.901, 10.104], [7.544, 6.204, 6.722], [7.344, 7.321, 13.422], [8.376, 9.32, 7.962], [5.032, 1.3, 11.628], [7.756, 4.52, 10.83], [3.107, 3.1, 7.108], [0.102, 6.146, 6.943], [7.594, 2.522, 5.549], [7.888, 10.376, 5.682], [9.04, 5.064, 10.052], [9.104, 5.886, 6.415], [1.35, 9.315, 8.144], [2.884, 0.378, 13.522], [9.878, 0.027, 9.667], [0.844, 5.577, 10.958], [2.081, 4.222, 7.643], [1.308, 1.248, 7.419], [0.946, 4.78, 6.636], [2.177, 1.953, 5.035], [5.564, 2.412, 12.689], [8.712, 1.345, 7.742], [7.048, 9.701, 10.994], [7.343, 9.203, 6.682], [6.665, 4.953, 6.141], [10.034, 1.765, 11.612], [1.139, 9.95, 5.555], [0.664, 5.296, 16.722], [4.051, 5.529, 9.24], [8.544, 0.18, 8.866], [5.803, 9.532, 7.074], [6.145, 2.661, 7.612], [0.892, 7.412, 6.294], [7.179, 6.339, 8.3], [9.055, 4.224, 15.535], [1.528, 3.775, 9.126], [0.316, 0.541, 10.857], [2.012, 0.276, 8.53], [4.918, 3.121, 5.297], [3.3, 5.186, 10.617], [10.025, 1.533, 5.453], [1.702, 0.801, 10.034], [9.737, 8.676, 12.061], [5.109, 4.36, 9.039], [3.613, 2.255, 5.808], [4.841, 6.924, 9.326], [8.317, 9.488, 11.968], [2.075, 9.619, 23.116], [9.081, 7.948, 24.246], [0.342, 5.511, 22.638], [0.41, 6.268, 20.711], [9.068, 2.621, 22.106], [2.228, 4.879, 15.608], [9.091, 4.521, 23.144], [3.562, 3.291, 18.831], [5.736, 7.613, 20.298], [7.332, 6.702, 24.374], [7.368, 3.585, 21.589], [7.387, 1.058, 21.797], [5.58, 1.555, 23.82], [2.181, 1.701, 20.027], [9.722, 3.977, 18.454], [3.918, 1.392, 17.98], [1.993, 4.387, 19.236], [5.01, 4.544, 18.849], [3.822, 0.22, 23.653], [7.324, 0.219, 23.665], [5.579, 7.956, 24.24], [3.565, 9.11, 16.044], [3.829, 3.641, 21.433], [3.465, 6.374, 16.219], [6.03, 7.104, 18.38], [3.834, 9.142, 24.956], [8.601, 1.958, 16.933], [9.082, 1.551, 23.836], [0.467, 0.26, 19.879], [2.718, 7.8, 14.682], [3.898, 0.32, 19.842], [3.842, 5.514, 22.636], [1.799, 7.362, 18.701], [2.081, 1.555, 23.818], [3.794, 6.806, 20.659], [2.07, 7.049, 22.44], [5.13, 5.315, 17.004], [3.838, 1.101, 21.869], [9.112, 0.915, 19.642], [6.587, 0.033, 17.722], [2.078, 2.592, 21.986], [5.592, 4.528, 23.133], [8.677, 7.398, 16.102], [0.321, 0.217, 23.663], [5.572, 7.048, 22.434], [3.832, 6.7, 24.377], [1.251, 10.161, 18.095], [0.327, 9.137, 24.965], [3.918, 9.409, 18.335], [7.145, 0.293, 19.662], [7.321, 9.14, 24.965], [0.321, 1.081, 21.827], [2.091, 4.525, 23.135], [0.332, 6.697, 24.383], [7.328, 6.356, 20.776], [7.347, 5.512, 22.636], [0.3, 3.579, 21.607], [8.344, 1.663, 14.176], [6.034, 1.604, 15.739], [5.581, 9.62, 23.104], [4.899, 2.758, 14.509], [5.458, 9.623, 20.388], [0.614, 5.61, 18.679], [9.106, 7.58, 20.475], [5.604, 2.571, 21.958], [2.078, 7.951, 24.245], [0.7, 2.698, 16.346], [3.829, 0.887, 14.779], [3.534, 3.838, 16.87], [9.085, 7.044, 22.438], [9.075, 9.615, 23.119], [4.783, 0.141, 16.702], [0.248, 3.53, 13.646], [9.946, 8.135, 13.566], [1.962, 3.233, 11.681], [7.709, 8.86, 19.967], [5.468, 4.452, 15.209], [7.238, 5.083, 17.246], [9.252, 2.709, 12.974], [9.229, 6.689, 18.674], [2.512, 9.341, 13.484], [2.534, 9.418, 20.536], [3.566, 0.867, 12.127], [4.683, 7.728, 13.689], [2.31, 8.837, 17.561], [1.531, 1.299, 13.526], [1.143, 8.255, 16.003], [0.089, 8.917, 20.513], [2.886, 3.447, 14.164], [0.426, 9.748, 11.812], [7.777, 0.788, 15.655], [2.12, 7.705, 20.589], [9.12, 10.049, 15.719], [7.697, 6.695, 17.548], [9.886, 8.454, 15.365], [1.941, 6.113, 14.1], [9.689, 3.34, 16.808], [6.209, 7.953, 14.462], [5.524, 1.747, 20.025]]}, "structure_after_r2SCAN": {"cell_angstrom": [10.5, 10.5, 30.0], "elements": "Si O Si O O O O Si Si Si O Si Si O O O O O Si O O O Si Si O O Si O O Si Si O Si O O O O O Si O O Si O O O O O Si Si O O O O Si Si O O O O O O Si Si O O O O Si O Si O O O Hf Hf O Hf Hf O Hf Hf O O O O O O O O O Hf Hf Hf O O O O O O O Hf Hf Hf Hf O O O O Hf O O O Hf O O Hf O O O O O Hf O O O O O Hf O O O O Hf O Hf Hf Hf Hf O O O O O Hf O O O O O O Ti O O O O O Ti O O O O O Ti Ti O Ti Ti O Tc Tc O", "tags": "111110010000110110011101010101100001001110000101001011000001110010111011222111211211211111222111121211121212111112122212112122121112111112111221111111111111111111111111111", "positions_angstrom": [[6.436, 6.821, 9.668], [8.218, 3.956, 12.291], [1.866, 4.374, 10.6], [5.86, 10.303, 11.808], [7.334, 0.319, 9.886], [4.228, 0.771, 5.982], [3.615, 0.023, 8.336], [10.136, 6.165, 10.073], [8.544, 1.323, 6.098], [1.654, 8.799, 6.602], [7.317, 7.693, 6.079], [6.32, 3.353, 6.134], [1.707, 2.77, 13.188], [7.219, 3.211, 9.992], [10.498, 6.438, 8.523], [6.731, 5.733, 10.852], [9.677, 7.495, 10.867], [3.289, 8.769, 6.433], [4.272, 9.977, 6.952], [6.789, 8.28, 10.227], [6.161, 6.874, 15.869], [6.453, 9.487, 14.947], [1.027, 1.058, 5.813], [5.848, 2.93, 9.189], [3.034, 5.487, 7.999], [5.041, 1.837, 10.099], [7.544, 6.204, 6.722], [7.403, 7.258, 13.405], [8.376, 9.32, 7.962], [5.058, 1.226, 11.617], [7.768, 4.477, 10.822], [3.107, 3.1, 7.108], [0.102, 6.146, 6.943], [7.594, 2.522, 5.549], [7.888, 10.376, 5.682], [9.025, 5.014, 9.994], [9.104, 5.886, 6.415], [1.35, 9.315, 8.144], [2.916, 0.264, 13.504], [9.88, 0.011, 9.659], [0.793, 5.508, 10.977], [2.081, 4.222, 7.643], [1.308, 1.248, 7.419], [0.946, 4.78, 6.636], [2.177, 1.953, 5.035], [5.606, 2.32, 12.687], [8.712, 1.345, 7.742], [7.077, 9.655, 10.996], [7.343, 9.203, 6.682], [6.665, 4.953, 6.141], [10.052, 1.709, 11.625], [1.139, 9.95, 5.555], [0.719, 5.108, 16.703], [4.036, 5.51, 9.257], [8.544, 0.18, 8.866], [5.803, 9.532, 7.074], [6.145, 2.661, 7.612], [0.892, 7.412, 6.294], [7.179, 6.339, 8.3], [9.125, 4.063, 15.548], [1.528, 3.761, 9.118], [0.324, 0.489, 10.852], [2.012, 0.276, 8.53], [4.918, 3.121, 5.297], [3.256, 5.194, 10.624], [10.025, 1.533, 5.453], [1.706, 0.777, 10.041], [9.75, 8.61, 12.044], [5.069, 4.314, 9.086], [3.613, 2.255, 5.808], [4.847, 6.89, 9.351], [8.336, 9.436, 11.984], [2.159, 9.368, 23.09], [9.165, 7.697, 24.221], [0.426, 5.26, 22.612], [0.484, 6.034, 20.686], [9.154, 2.371, 22.083], [2.278, 4.718, 15.572], [9.175, 4.27, 23.118], [3.639, 3.08, 18.77], [5.829, 7.386, 20.275], [7.416, 6.452, 24.349], [7.452, 3.336, 21.573], [7.46, 0.806, 21.772], [5.663, 1.304, 23.795], [2.269, 1.478, 20.002], [9.806, 3.766, 18.445], [4.002, 1.189, 17.942], [2.077, 4.178, 19.201], [5.078, 4.343, 18.804], [3.906, -0.031, 23.628], [7.407, -0.032, 23.639], [5.663, 7.705, 24.214], [3.639, 8.911, 16.0], [3.917, 3.408, 21.418], [3.508, 6.213, 16.188], [6.083, 6.915, 18.337], [3.918, 8.891, 24.931], [8.71, 1.778, 16.922], [9.166, 1.3, 23.811], [0.551, 0.028, 19.868], [2.75, 7.651, 14.627], [3.976, 0.109, 19.81], [3.926, 5.263, 22.611], [1.878, 7.152, 18.678], [2.165, 1.304, 23.793], [3.877, 6.598, 20.621], [2.154, 6.798, 22.414], [5.189, 5.151, 16.978], [3.92, 0.857, 21.846], [9.196, 0.686, 19.64], [6.663, -0.158, 17.694], [2.166, 2.348, 21.969], [5.676, 4.277, 23.108], [8.736, 7.245, 16.083], [0.405, -0.034, 23.638], [5.656, 6.797, 22.408], [3.915, 6.45, 24.352], [1.325, 9.944, 18.074], [0.411, 8.886, 24.939], [3.993, 9.209, 18.287], [7.22, 0.065, 19.643], [7.405, 8.89, 24.939], [0.415, 0.842, 21.807], [2.175, 4.274, 23.109], [0.416, 6.446, 24.358], [7.413, 6.116, 20.746], [7.431, 5.261, 22.61], [0.386, 3.336, 21.585], [8.383, 1.588, 14.178], [6.086, 1.449, 15.729], [5.665, 9.37, 23.079], [4.936, 2.622, 14.512], [5.527, 9.39, 20.357], [0.694, 5.401, 18.66], [9.186, 7.35, 20.458], [5.687, 2.324, 21.945], [2.162, 7.7, 24.219], [0.815, 2.541, 16.309], [3.859, 0.744, 14.773], [3.604, 3.651, 16.812], [9.168, 6.794, 22.413], [9.159, 9.364, 23.093], [4.854, -0.062, 16.658], [0.296, 3.424, 13.652], [9.99, 8.023, 13.528], [1.974, 3.174, 11.657], [7.777, 8.619, 19.938], [5.547, 4.302, 15.188], [7.309, 4.924, 17.206], [9.275, 2.658, 12.974], [9.314, 6.485, 18.647], [2.546, 9.222, 13.466], [2.611, 9.201, 20.509], [3.594, 0.788, 12.119], [4.718, 7.556, 13.643], [2.385, 8.629, 17.529], [1.563, 1.186, 13.49], [1.197, 8.106, 15.958], [0.163, 8.69, 20.499], [2.94, 3.307, 14.12], [0.437, 9.682, 11.786], [7.829, 0.674, 15.634], [2.207, 7.482, 20.567], [9.146, 9.893, 15.647], [7.78, 6.523, 17.54], [9.931, 8.304, 15.331], [1.985, 5.95, 14.072], [9.8, 3.164, 16.785], [6.225, 7.81, 14.438], [5.605, 1.514, 20.002]]}, "run_times": ["melt and quench of 2 cells with the learned potential PET-MAD, 64 runs (171 atoms): 2,274 to 5,690 s each on 4 vCPUs (AMD EPYC, Intel Xeon).", "r²SCAN relaxation, 128 runs (171 atoms): 137 to 883 s each on 16 vCPUs (AMD EPYC, Intel Xeon).", "HSE06 single point, 3 runs (171 atoms): 1,009 to 1,162 s each on 16 vCPUs (AMD EPYC)."]}